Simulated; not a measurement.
{"material": "Fd-3m YNi₂(100) on Immm Nb₃B₄(001)", "family": "joints between two conductors", "design": {"substrate": "Nb3B4", "film": "YNi2", "fit": 1}, "method": "One abrupt interface between two stoichiometric slabs in vacuum, at 0 K, with the film strained to the substrate. Indices are on the axes of each space group's standard setting. Each crystal was relaxed beforehand in r²SCAN+rVV10 in VASP. The learned potential PET-MAD ranked its faces and endings, and with D3 chose the arrangement, and but for magnetic metals and some other magnets set the film's thinning and inner displacements and each slab's far face, which DFT holds as they are. r²SCAN+rVV10 in our DFT code (PAW, 480 eV, dipole correction) relaxed up to 6 Å on each side of the interface, and the same atoms of each slab alone, for up to three pairs of endings. The values are those of the pair with the highest work of separation less the cost of its two cuts, which is the potential's less what the bare slabs gain in DFT.", "check_against_measurements": {"summary": "The works were compared with published values for 30 pairs. The 6 pairs of solid elements, whose values rest on estimated surface energies, were 0.27 J/m² off (root mean square), but the 24 of a metal on a carbide, nitride or boride, mostly measured as liquid drops and then raised by 28% (the median by which the solid metals' calculated surface energies exceed their liquids' measured surface tensions), were 1.3 J/m² too high on average, and their differences hardly beat predicting none (1.15 against 1.26 J/m²). The work functions of 41 faces, nearly all of elements, were 0.31 eV off, and 0.11 eV too low on average. Works between other compounds, and the distance, are unchecked. About a fifth of the library was added after this comparison: most of its magnets, ordered alloys and semimetals, every crystal of over 24 atoms, and those with Pr, Nd or a noble gas.", "properties": {"work of separation": {"bar": "missed, with an error in a change of 1.18 J/m², against a bar of 0.45 and 1.44 for predicting no change", "least_change_taken_as_resolved": "1.45 J/m²"}, "contact potential": {"bar": "missed, with an error in a change of 0.41 eV, against a bar of 0.30 and 0.82 for predicting no change", "least_change_taken_as_resolved": "0.45 eV"}}}, "warnings": ["Nothing tests how far the two crystals would react in time, or whether this interface could be grown. Other faces, endings or oxygen contents can give very different values."], "caution": "Some of these results are doubtful; see the notes after them.", "substrate": {"formula": "Nb3B4", "space_group": "Immm", "lattice_lengths_A": [3.141, 3.298, 14.069], "face": "(001)", "cells_in_the_ending": 1, "outer_planes_before_relaxing": "Nb, B at 0.7 Å, B at 1.7 Å, Nb at 2.6 Å", "on_the_relaxed_bare_face": "each element's outermost atom lies at a depth of 0.0 Å for Nb and 0.7 Å for B", "bare_work_function_eV": 4.08}, "film": {"formula": "YNi2", "space_group": "Fd-3m", "lattice_lengths_A": [7.101, 7.101, 7.101], "face": "(100)", "cells_in_the_ending": 1, "outer_planes_before_relaxing": "Ni₂, Y at 0.9 Å, Ni₂ at 1.8 Å, Y at 2.7 Å", "on_the_relaxed_bare_face": "each element's outermost atom lies at a depth of 0.0 Å for Y and 0.3 Å for Ni", "note": "The lattice lengths are the unstrained crystal's, and the bare levels the strained film's.", "bare_work_function_eV": 3.46}, "fit": "2 cells of YNi₂(100) on 5 of Nb₃B₄(001), with [010] along [2-10], in 51.8 Å² and 112 atoms; the film is strained by +3.9% and −1.1% in the plane and −1.1% along its normal", "values": {"work_of_separation_J_per_m2": 3.96, "shortest_distance_across_A": 2.1, "contact_potential_eV": -0.62}, "standard_errors": {}, "definitions": {"work_of_separation_J_per_m2": "The energy to part the interface into two relaxed slabs, with the film still strained.", "shortest_distance_across_A": "The shortest distance between an atom of the substrate and one of the film.", "contact_potential_eV": "The film's work function less the substrate's, on the bare faces that join."}, "search": ["the learned potential PET-MAD, with D3's dispersion, relaxed 32 placings of 2 pairs of endings, and has a work of separation of 4.25 J/m² for this one", "Nb₃B₄ ends, before relaxing and in one cell of its face, in Nb, B at 0.7 Å, B at 1.7 Å, Nb at 2.6 Å", "YNi₂ ends, before relaxing and in one cell of its face, in Ni₂, Y at 0.9 Å, Ni₂ at 1.8 Å, Y at 2.7 Å"], "other_endings": ["in the same DFT with YNi₂ ending in Y, Ni₂ at 0.9 Å, Y at 1.8 Å, Ni₂ at 2.7 Å, which ranks 1.04 J/m² behind: contact potential −1.11 eV and work of separation 2.91 J/m², with a bare work function of 2.97 eV for YNi₂ and Ni–B nearest across (its joined cell's furthest atom, of Y, moved 1.18 Å; less sure, for the start of a reaction or of mixing)"], "bonding": "shortest distance across 2.10 Å (Ni–B, the film's atom first); contacts within 1.17 times their covalent radii and 0.7 Å of both atoms' shortest: Ni–B 7.7 per nm² at 2.10–2.27 Å, Ni–Nb 30.9 per nm² at 2.41–3.24 Å, Y–B 1.9 per nm² at 2.84 Å, Y–Nb 7.7 per nm² at 2.87–3.17 Å", "structure": {"cell_A": [[-6.282, 3.298, 0.0], [-3.141, -6.596, 0.0], [0.0, 0.0, 38.4]], "symbols": "Nb B B Nb B B Nb Nb B B Nb B B Nb Nb B B Nb B B Nb Nb B B Nb B B Nb Nb B B Nb B B Nb Nb B B Nb B B Nb Nb B B Nb B B Nb Nb B B Nb B B Nb Nb B B Nb B B Nb Nb B B Nb B B Nb Y Ni Ni Y Ni Ni Y Ni Ni Y Ni Ni Y Ni Ni Y Ni Ni Y Ni Ni Y Ni Ni Y Ni Ni Y Ni Ni Y Ni Ni Y Ni Ni Y Ni Ni Y Ni Ni", "substrate_atoms": 70, "positions_from_the_learned_potential_A": [[-6.28, -1.65, 6.66], [-4.71, -0.0, 7.36], [-6.28, -0.0, 8.3], [-4.71, -1.65, 9.21], [-3.14, -0.0, 10.11], [-4.71, -3.3, 11.06], [-3.14, -1.65, 11.79], [-4.71, -0.0, 13.62], [-6.28, -1.65, 14.35], [-4.71, -1.66, 15.31], [-6.29, -3.29, 16.22], [-4.72, -1.68, 17.12], [-3.14, -1.68, 18.03], [-4.73, -3.35, 18.84], [-6.28, 1.65, 6.66], [-7.85, -3.3, 7.36], [-0.0, -0.0, 8.3], [-4.71, 1.65, 9.21], [-6.28, -3.3, 10.11], [-4.71, 0.0, 11.06], [-3.14, 1.65, 11.79], [-7.85, -3.3, 13.62], [-6.28, 1.65, 14.35], [-4.71, 1.65, 15.3], [-6.28, -0.01, 16.21], [-4.71, 1.66, 17.1], [-6.3, -4.93, 18.02], [-4.66, -0.01, 18.77], [-3.14, -1.65, 6.66], [-1.57, -0.0, 7.36], [-3.14, -0.0, 8.3], [-1.57, -1.65, 9.21], [-0.0, -0.0, 10.11], [-1.57, -3.3, 11.06], [-6.28, 1.65, 11.79], [-1.57, -0.0, 13.62], [-3.14, -1.65, 14.35], [-1.57, -1.65, 15.29], [-3.14, -3.31, 16.21], [-1.57, -1.66, 17.08], [-6.27, 1.66, 17.99], [-7.82, 0.05, 18.79], [-3.14, 1.65, 6.66], [-4.71, -3.3, 7.36], [-6.28, -3.3, 8.3], [-4.71, -4.95, 9.21], [-3.14, -3.3, 10.11], [-1.57, 0.0, 11.06], [-3.14, -4.95, 11.79], [-4.71, -3.3, 13.62], [-6.28, -4.94, 14.35], [-4.72, -4.94, 15.3], [-3.14, -0.0, 16.2], [-4.71, -4.92, 17.1], [-3.14, -4.93, 18.05], [-1.59, 0.0, 18.71], [-3.14, -4.95, 6.66], [-7.85, -0.0, 7.36], [-3.14, -3.3, 8.3], [-7.86, -1.65, 9.21], [-6.28, -0.0, 10.11], [-7.85, -3.3, 11.06], [-6.28, -1.65, 11.79], [-7.85, -0.0, 13.62], [-3.14, -4.94, 14.35], [-7.85, -1.65, 15.31], [-3.14, -6.58, 16.2], [-7.85, -1.65, 17.13], [-6.28, -1.66, 18.09], [-7.91, -3.29, 18.85], [-2.87, -2.99, 31.74], [-6.38, -0.12, 30.72], [-0.92, -0.93, 30.73], [-8.36, -2.17, 29.93], [-1.72, -2.6, 29.12], [-5.59, 1.55, 29.12], [-6.01, -1.34, 28.17], [-3.26, -1.76, 27.34], [-2.48, -4.23, 27.34], [-6.79, 1.13, 26.49], [-4.83, -0.93, 25.59], [-7.19, -1.76, 25.6], [-2.88, -2.95, 24.64], [-6.43, -0.13, 23.83], [-0.92, -0.99, 23.9], [-8.31, -2.15, 23.05], [-1.65, -2.7, 21.86], [-5.57, 1.5, 22.23], [-6.15, -1.59, 20.99], [-3.19, -1.74, 20.21], [-2.89, -4.6, 20.25], [-4.44, 1.95, 31.74], [-4.81, -5.06, 30.72], [-5.63, -2.58, 30.73], [-3.65, -0.52, 29.93], [-6.43, -4.25, 29.12], [-4.02, -3.4, 29.12], [-1.3, 0.3, 28.17], [-7.97, -3.41, 27.34], [-4.05, 0.71, 27.34], [-5.22, -3.82, 26.49], [-3.26, -5.88, 25.59], [-2.48, -0.11, 25.6], [-4.42, 1.91, 24.75], [-4.81, -5.03, 23.9], [-5.59, -2.56, 23.86], [-3.81, -0.54, 22.82], [-6.42, -4.21, 22.3], [-4.12, -3.42, 21.99], [-1.23, 0.22, 21.49], [-6.22, 1.47, 20.08], [-3.36, 1.6, 20.17]], "relaxed_positions_A": [[-6.28, -1.65, 6.66], [-4.71, -0.0, 7.36], [-6.28, -0.0, 8.3], [-4.71, -1.65, 9.21], [-3.14, -0.0, 10.11], [-4.71, -3.3, 11.06], [-3.14, -1.65, 11.79], [-4.71, 0.0, 13.62], [-6.28, -1.65, 14.35], [-4.71, -1.65, 15.32], [-6.28, -3.3, 16.23], [-4.72, -1.68, 17.15], [-3.13, -1.67, 18.05], [-4.72, -3.34, 18.85], [-6.28, 1.65, 6.66], [-7.85, -3.3, 7.36], [-0.0, -0.0, 8.3], [-4.71, 1.65, 9.21], [-6.28, -3.3, 10.11], [-4.71, 0.0, 11.06], [-3.14, 1.65, 11.79], [-7.85, -3.3, 13.62], [-6.28, 1.65, 14.35], [-4.71, 1.65, 15.31], [-6.27, -0.0, 16.21], [-4.71, 1.66, 17.12], [-6.3, -4.94, 18.04], [-4.67, -0.02, 18.8], [-3.14, -1.65, 6.66], [-1.57, -0.0, 7.36], [-3.14, -0.0, 8.3], [-1.57, -1.65, 9.21], [-0.0, -0.0, 10.11], [-1.57, -3.3, 11.06], [-6.28, 1.65, 11.79], [-1.57, 0.0, 13.62], [-3.14, -1.65, 14.35], [-1.57, -1.65, 15.31], [-3.14, -3.31, 16.21], [-1.57, -1.65, 17.11], [-6.27, 1.66, 18.01], [-7.82, 0.03, 18.81], [-3.14, 1.65, 6.66], [-4.71, -3.3, 7.36], [-6.28, -3.3, 8.3], [-4.71, -4.95, 9.21], [-3.14, -3.3, 10.11], [-1.57, 0.0, 11.06], [-3.14, -4.95, 11.79], [-4.71, -3.3, 13.62], [-6.28, -4.95, 14.35], [-4.71, -4.95, 15.31], [-3.14, -0.01, 16.21], [-4.71, -4.93, 17.13], [-3.14, -4.93, 18.06], [-1.58, 0.0, 18.75], [-3.14, -4.95, 6.66], [-7.85, -0.0, 7.36], [-3.14, -3.3, 8.3], [-7.86, -1.65, 9.21], [-6.28, -0.0, 10.11], [-7.85, -3.3, 11.06], [-6.28, -1.65, 11.79], [-7.85, 0.0, 13.62], [-3.14, -4.94, 14.35], [-7.85, -1.65, 15.32], [-3.14, -6.58, 16.2], [-7.85, -1.65, 17.15], [-6.28, -1.66, 18.11], [-7.92, -3.29, 18.87], [-2.87, -2.96, 31.78], [-6.38, -0.08, 30.76], [-0.92, -0.9, 30.76], [-8.36, -2.14, 29.97], [-1.72, -2.56, 29.16], [-5.59, 1.58, 29.15], [-6.01, -1.31, 28.21], [-3.26, -1.73, 27.38], [-2.48, -4.2, 27.38], [-6.8, 1.16, 26.53], [-4.83, -0.9, 25.63], [-7.19, -1.73, 25.63], [-2.89, -2.88, 24.67], [-6.43, -0.09, 23.86], [-0.92, -0.96, 23.94], [-8.3, -2.09, 23.1], [-1.63, -2.67, 21.93], [-5.55, 1.54, 22.25], [-6.19, -1.64, 20.95], [-3.15, -1.7, 20.25], [-2.91, -4.58, 20.3], [-4.44, 1.99, 31.78], [-4.81, -5.03, 30.76], [-5.63, -2.55, 30.76], [-3.65, -0.49, 29.97], [-6.43, -4.21, 29.16], [-4.02, -3.36, 29.15], [-1.3, 0.34, 28.21], [-7.97, -3.38, 27.38], [-4.05, 0.75, 27.38], [-5.22, -3.79, 26.53], [-3.26, -5.85, 25.63], [-2.48, -0.08, 25.63], [-4.43, 1.92, 24.78], [-4.82, -4.97, 23.95], [-5.6, -2.53, 23.9], [-3.88, -0.54, 22.79], [-6.42, -4.18, 22.33], [-4.12, -3.4, 22.03], [-1.26, 0.24, 21.59], [-6.27, 1.52, 20.1], [-3.36, 1.59, 20.2]], "largest_force_eV_per_A": 0.027}, "notes_on_the_results": {"warnings": ["The joined cell has rearranged, moving an atom of Ni in YNi₂ by 2.2 Å, and another search could end elsewhere.", "Alone, the slab of YNi₂ has rearranged, moving an atom of Ni by 2.5 Å, much as in the joined cell. Its bare levels are that slab's, and the work is measured against it."]}, "run_times": ["structure search with the learned potential PET-MAD and D3 (112 atoms): 255 s on 16 vCPUs (AMD EPYC).", "r²SCAN+rVV10 relaxation of a slab in our DFT code, 5 runs (42 to 112 atoms): 30 to 118 s each on 16 vCPUs (AMD EPYC).", "r²SCAN+rVV10 single point of a slab in our DFT code, 5 runs (42 to 112 atoms): 36 to 274 s each on 16 vCPUs (AMD EPYC)."]}